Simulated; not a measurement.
{"formula": "MgMn4Pd15", "space_group": "P4/mmm", "property": "electric field gradients and quadrupole couplings", "method": {"name": "r²SCAN", "program": "dft", "known_error": "In our tests on 74 crystals, none a known magnet or with a U, 83 quadrupole couplings lay typically 10% from the measured ones, but small ones can be far off, and in four salts with nearly degenerate d orbitals Fe's Mössbauer splittings were mostly 1.6 to 3 times too large."}, "notes": ["The gradients are those of the magnetic state, whose order, uneven filling of the orbitals or slight distortion can give a site a gradient or an asymmetry that the structure's symmetry forbids. An NQR line leaves out the hyperfine field of that order, which would split it.", "The remaining notes are on the crystal's structure and ground state.", "r²SCAN can give a metal moments that are too large, or that the real one lacks, and can choose the wrong order."], "caution": "Some of these results are doubtful; see the notes after them.", "values": {"sites": null}, "structure": {"cell": {"a": 3.905, "c": 19.561}, "sites": [["Mg", "1a", 0, 0, 0], ["Mn", "2g", 0, 0, 0.2009], ["Mn", "2g", 0, 0, 0.4004], ["Pd", "1c", 0.5, 0.5, 0], ["Pd", "2e", 0, 0.5, 0.5], ["Pd", "2h", 0.5, 0.5, 0.2013], ["Pd", "2h", 0.5, 0.5, 0.4004], ["Pd", "4i", 0, 0.5, 0.1018], ["Pd", "4i", 0, 0.5, 0.3008]], "relaxed_in": "r²SCAN", "starting_structure": "a guess, made by putting other elements into another crystal's structure, and relaxing or resizing it with learned potentials"}, "ground_state": {"method": "r²SCAN", "program": "dft", "energy_above_hull_meV_per_atom": 2, "magnetic_order": "antiferromagnetic"}, "notes_on_the_results": {"notes": ["The gradients are for atoms at rest. Vzz is the tensor's principal value of largest size, in 10²¹ V/m², and η its asymmetry. C_Q is the size of eQVzz/h, for ⁵⁵Mn, which has spin 5/2 and Q = +330 mb (Stone, IAEA, INDC(NDS)-0833, 2021). A site's number counts its element's sites in the structure's order. None is given as a value, since a gradient at Mn didn't settle.", "At Mn1, Vzz = −0.108 along c and η = 0, so ⁵⁵Mn has C_Q = 0.862 MHz and its highest NQR line at 0.259 MHz. A coarser mesh of k-points changes it by 36%.", "The gradient at Mn2 didn't settle, since its Vzz of about −0.10 changes by 0.05 on a coarser mesh of k-points.", "By Löwdin's projections, Mn1's d orbitals hold 5.43 electrons, and dxy + dx²−y² − (dxz + dyz)/2 − dz² is −0.01, with z along the axis of Vzz. These counts move charge from anions to cations, so they compare only between sites with like neighbours, and to about 0.03 electron. A positive imbalance makes Vzz more positive, but uneven p orbitals, which aren't counted, often outweigh it.", "Vzz at other sites: Mg +0.06, Pd1 −4.18, Pd2 −2.63, Pd3 −2.02, Pd4 −2.41, Pd5 −3.08, Pd6 −2.32.", "At another element's site that isn't called unsure, a coarser mesh of k-points may change the gradient by up to a quarter, or by 0.04 × 10²¹ V/m² where it is small."]}, "run_times": {"this_property": ["r²SCAN single point with electric field gradients, 2 runs (20 atoms, spin-polarised): 1.9 min (324 k-points) and 3.2 min (676 k-points) on 16 vCPUs (Intel Xeon).", "r²SCAN single point (20 atoms, 864 k-points, spin-polarised): 5.0 min on 16 vCPUs (Intel Xeon).", "Together these used 2.7 vCPU-hours."]}}